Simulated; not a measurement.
{"formula": "Ag3TeSe", "space_group": "R32", "property": "plasma frequency and Fermi velocity", "method": {"name": "r²SCAN", "program": "The DFT code and BoltzTraP2 26.3.1", "known_error": "In our tests on 28 metals, its plasma frequencies missed the measured ones by 13% in the median and were mostly too high, most of all in the magnets Fe and FeSn, at 1.7 and 2.6 times the measured."}, "notes": ["BoltzTraP2 interpolated the bands from 781 irreducible k-points. The sums over the Fermi surface are at 300 K, without spin–orbit coupling. The plasma frequency is Drude's, unscreened. All electrons are taken to have one mean free path λ, which isn't calculated. Correlations that make electrons heavier are left out.", "The remaining notes are on the crystal's structure and ground state.", "r²SCAN puts Cu's and Ag's filled d levels too high, so such a compound's gap is typically 0.6 to 1.1 eV too narrow, and can close."], "caution": "Some of these results are doubtful; see the notes after them.", "structure": {"cell": {"a": 7.205, "c": 15.754}, "sites": [["Ag", "18f", 0.0256, 0.2572, 0.2467], ["Te", "6c", 0, 0, 0.0998], ["Se", "6c", 0, 0, 0.3782]], "relaxed_in": "r²SCAN", "starting_structure": "a calculated one from the Alexandria database"}, "values": {"plasma_frequency_eV": 0.67, "rms_fermi_velocity_1e5_m_per_s": 1.64, "resistivity_times_mean_free_path_1e-16_ohm_m2": 206, "lowest_plasma_frequency_eV": 0.48, "highest_plasma_frequency_eV": 0.94, "resistivity_times_mean_free_path_along_best_axis_1e-16_ohm_m2": 123, "resistivity_times_mean_free_path_along_worst_axis_1e-16_ohm_m2": 313}, "ground_state": {"method": "r²SCAN", "program": "dft", "energy_above_hull_meV_per_atom": 40, "magnetic_order": "none"}, "notes_on_the_results": {"notes": ["The plasma frequency is 0.48 eV in the ab plane and 0.94 along c, with a root mean square of 0.67. On their own k-mesh, these sums have 0.15 states per eV and atom at the Fermi level.", "The resistivity times λ is 313 × 10⁻¹⁶ Ω m² in the ab plane and 123 along c, with a harmonic mean of 206.", "In this method it has few carriers, whose number rests on a slight overlap of the bands, so these figures are only rough."]}, "run_times": {"this_property": ["r²SCAN single point with band energies (10 atoms, 6×6×6 k-mesh, bands at 44 k-points): 30 s on 4 vCPUs (AMD EPYC).", "r²SCAN single point with band energies, 6 runs (10 atoms, 6×6×6 k-mesh): from 17 s (bands at 116 k-points) to 53 s (bands at 781 k-points) on 16 vCPUs (AMD EPYC), summing to 3.1 min.", "BoltzTraP2, band interpolation and Boltzmann transport, 4 runs (10 atoms, 4 bands): from 2 s (44 irreducible k-points) to 6 s (781 irreducible k-points) on 4 vCPUs (AMD EPYC), summing to 13 s.", "Together these used 52 vCPU-minutes."]}}